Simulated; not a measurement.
{"material": "amorphous Al₈₂Si₁₂Hf₆ oxynitride with 50% N", "nominal_atomic_percent": {"Al": 36.09, "Hf": 2.64, "N": 27.99, "O": 27.99, "Si": 5.28}, "how_its_cells_were_made": "The learned potential PET-MAD-S 1.6 cooled 6 melts of about 100 atoms (starting temperature 3300 to 3900 K) at 72 to 86 K/ps, with its pressure corrected to DFT's, to 45% of their starting temperature, and then to 300 K in a few ps. VASP, in r²SCAN+rVV10 without spin, then relaxed each glass's atoms and volume at 0 K. Springs kept the hot anions from pairing. So fast a quench leaves more disorder than a real glass has, and the composition may really crystallise or unmix.", "cell": "Number 4 of 6. One cell's values scatter about the glass's.", "atoms_in_the_cell": {"Al": 36, "Hf": 3, "N": 28, "O": 28, "Si": 5}, "structure": {"method": "A learned potential's quench, last relaxed in r²SCAN+rVV10 by our DFT code.", "cubic_cell_side_angstrom": 10.384, "positions_angstrom": {"Al": [[9.74, 8.4, 1.84], [6.12, 4.11, 3.28], [8.66, 7.65, 4.71], [6.65, 8.58, 2.82], [10.07, 8.95, 9.25], [3.75, 4.81, 5.42], [0.05, 7.06, 6.9], [4.23, 9.4, 3.93], [6.39, 1.54, 2.64], [8.72, 6.33, 9.58], [9.61, 1.91, 9.98], [6.0, 2.63, 5.88], [2.05, 0.5, 2.0], [1.29, 9.07, 3.61], [4.75, 6.33, 2.72], [1.21, 3.14, 3.86], [5.07, 9.71, 0.48], [7.13, 10.31, 5.17], [7.69, 8.08, 7.23], [3.91, 2.17, 7.57], [5.64, 7.51, 5.53], [9.18, 2.27, 5.62], [2.42, 7.93, 1.28], [3.65, 2.2, 4.07], [6.36, 1.27, 9.77], [9.64, 4.28, 8.04], [10.17, 4.39, 1.53], [7.88, 5.98, 2.41], [2.76, 10.14, 6.14], [3.06, 7.2, 6.15], [0.88, 6.19, 3.95], [10.05, 9.77, 6.15], [7.2, 8.53, 10.0], [8.23, 5.13, 5.5], [5.39, 9.96, 7.61], [1.75, 2.91, 1.02]], "Hf": [[6.18, 5.49, 7.82], [2.36, 10.0, 9.27], [7.17, 4.09, 0.1]], "N": [[7.42, 6.81, 5.86], [0.23, 10.2, 2.38], [5.27, 7.78, 3.68], [1.23, 9.38, 5.41], [5.37, 4.95, 9.66], [9.5, 8.59, 7.47], [0.17, 2.89, 8.71], [4.59, 6.26, 6.47], [9.97, 6.49, 5.23], [10.34, 6.01, 8.52], [5.49, 2.49, 4.06], [2.31, 2.18, 2.73], [8.74, 5.35, 0.92], [7.15, 7.23, 8.75], [6.38, 9.13, 6.37], [5.28, 1.07, 1.11], [2.54, 1.23, 0.29], [6.13, 9.93, 9.3], [8.95, 8.28, 0.13], [2.89, 9.36, 2.62], [0.28, 0.31, 9.18], [1.35, 8.1, 9.88], [0.9, 7.5, 2.58], [8.0, 4.75, 8.67], [2.31, 1.22, 7.49], [10.19, 2.42, 1.35], [7.82, 2.19, 9.9], [8.28, 7.73, 2.92]], "O": [[10.09, 2.08, 4.07], [6.66, 3.16, 1.88], [4.62, 4.97, 3.83], [3.61, 6.35, 1.29], [5.33, 1.26, 6.96], [4.7, 2.08, 9.23], [3.67, 9.55, 7.77], [7.57, 1.58, 5.59], [8.11, 0.98, 2.64], [2.57, 3.42, 4.96], [6.13, 10.17, 3.63], [1.81, 7.22, 7.39], [3.74, 8.65, 5.49], [0.43, 4.6, 3.25], [3.59, 8.94, 0.15], [10.07, 1.12, 6.64], [3.62, 3.6, 0.7], [1.27, 4.54, 0.7], [2.41, 6.1, 4.9], [8.72, 9.47, 4.98], [3.62, 0.59, 4.78], [4.41, 3.55, 6.63], [2.79, 5.7, 9.29], [6.83, 4.17, 6.22], [6.24, 8.61, 1.14], [9.43, 3.9, 6.22], [6.2, 5.65, 1.99], [7.78, 4.81, 3.79]], "Si": [[0.69, 1.52, 7.96], [3.88, 5.19, 0.02], [1.51, 6.64, 8.97], [9.68, 1.28, 2.56], [4.06, 2.02, 0.37]]}}, "density": {"method": "The volume that VASP's r²SCAN+rVV10 gave after the learned potential's quench.", "known_error": "It was 4% from the measured density (root mean square) in 45 oxide glasses and dense films.", "g_per_cm3": 3.69}, "thermal_conductivity": {"method": "Calculated by the harmonic theory of Allen and Feldman, in r²SCAN+rVV10 without spin, by our plane-wave PAW DFT code. That relaxed the cell's atoms again at its volume, to 0.003 eV/Å, and found its force constants by perturbation theory, at 500 eV and Γ. They were interpolated to 4×4×4 wavevectors, with the long-ranged forces of the Born charges. A mode's diffusivity sums its couplings to the others by the heat flux, and we gave that sum's delta function a Gaussian's standard deviation of 1.6 meV, which is four spacings of the lower half of the modes. The modes have Bose–Einstein statistics, and the structure is frozen at every temperature. Anharmonicity, the long free paths of sound waves, any electrons' heat and a film's interfaces are left out.", "known_error": "It usually reads low, and it failed its check on films. For about 55 bulk oxide glasses at room temperature, it gave a median 0.8 of the measured value, and 0.65 to 1.1 for eight in ten. About a quarter of those were measured as diffusivities, which we multiplied by our own heat capacities. For 19 oxide and nitride films the median was 0.8 too, but that range was 0.5 to 1.6, and it predicted the changes between one laboratory's films no better than assuming none. In–Zn and In–Ga–Zn oxides read 0.45 to 0.75, and no oxide of Hf or Zr could be checked. Other temperatures are nearly unchecked, and the cold values can be much lower still, as Si₃N₄'s was at 100 K.", "cautions": ["Some of these results are doubtful; see the notes after them."], "at_300_k_w_per_m_k": 1.26, "along_x_y_and_z_at_300_k_w_per_m_k": [1.31, 1.31, 1.18], "by_temperature_w_per_m_k": {"100 K": 0.449, "150 K": 0.738, "200 K": 0.967, "250 K": 1.14, "300 K": 1.26, "400 K": 1.43, "500 K": 1.52, "600 K": 1.58}, "notes_on_the_results": {"cautions": ["In this cell, halving or doubling the Gaussian changes the value at 100 K by 13%."]}}, "dielectric_response": {"method": "Perturbation theory in r²SCAN+rVV10 by our DFT code, on a shifted 2×2×2 mesh, with the ions' part from the harmonic modes at Γ. One soft mode can dominate that part in a cell.", "known_error": "These weren't themselves checked against measurements. In 356 oxide cells both constants were a median 2% above those of a method in VASP, whose static constant erred by about 25% against measured oxides. That one was 1.6 to 1.8 times too high for five of nine films with much La or Zr, and only 0.4 to 0.6 of the four highest measured constants, those of Nb₂O₅, SrTa₂O₆, LaLuO₃ and a bismuth borate.", "electronic_dielectric_constant": 3.7, "static_dielectric_constant": 9.06, "mean_born_charges_e": {"Al": 2.67, "Hf": 4.21, "N": -2.4, "O": -2.07, "Si": 3.28}}, "run_times": ["r²SCAN+rVV10 relaxation, perturbation theory with a field and Allen–Feldman sums in our DFT code (100 atoms): 387 s on 16 vCPUs (AMD EPYC)."]}